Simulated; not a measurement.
{"material": "amorphous SiO₂/largely crystalline HfO₂ with an oxide layer of 50% Be and 50% V, at 10.9×10¹⁴ cations/cm²", "family": "thinner and thicker dipole layers between amorphous silica and largely crystalline hafnia", "design": {"dopant": "V", "codopant": "Be", "share": 50, "cations": 12}, "added_cations_1e14_per_cm2": {"Be": 5.44, "V": 5.44}, "method": "Learned potentials made this structure. NEP89 quenched the two films, and PET-MAD relaxed them, and then, with every mass set to 25 u, melted the middle of the stack at 5000 K, held it at 3200 K for 4.5 ps, cooled it to 1400 K in 9 ps and then to 100 K, and relaxed it. r²SCAN at 500 eV (PAW, Γ point, dipole correction) then relaxed it for up to 12 steps, towards 0.12 eV/Å. Atoms tagged 0 stayed where the potentials put them, and those tagged 2 moved as one body. The undoped stacks' and crystalline oxides' values were calculated beforehand in the DFT code, with the same PAW files. A threshold shift is the vacuum step of a blank, which is the same stack with a layer of HfO₂, less this stack's. The blank's layer has as many cations as this one. What HSE06 adds to the blank is taken from a blank with eight. No cell was tested for whether bonds still join the silica to the hafnia.", "check_against_measurements": "At this dose the method failed its check. With La, Al and Y, mean shifts from the blank were 0.37 V off, where predicting no shift gives 0.29, though the three came out in the measured order. From the stack with no layer, which wasn't the check's zero, they were 0.20 V off. The measured values were interpolated or scaled from other doses, and the other elements and quantities are unchecked at this one. No measured shift was compared for Be. No measured shift was compared for V.", "limits": "There is no silicon channel, gate metal or fixed charge, and the layer was put at the interface by hand. The potentials have no explicit long-range electrostatics. PET-MAD's energies favour large dipoles more than r²SCAN's do, so it probably exaggerates differences between layers. The slab's free faces can set its gap. The melt's height is fixed by an assumed volume for each oxide, which the added thickness mostly repeats.", "note": "This is one small glass. Its step scatters from glass to glass by 0.6 to 1.2 V, depending on the layer, so only the mean of many is a prediction. A state's shares are as the DFT code divides it among the atoms, and another division would give other shares.", "zero_of_the_shifts": "The blank only adds HfO₂ to HfO₂, which should shift nothing, yet its vacuum step lies 0.41 ± 0.05 V from that of the stack with no layer, for an unknown cause. So the zero of these shifts is unsure by about that much, and those from the blank were mostly more negative than the measured ones. This layer's mean shift is negative from the blank and positive from the stack with no layer, so the calculation doesn't show which way it moves a threshold.", "threshold_shift_of_all_cells_V": {"mean": -0.042, "standard_error": 0.078, "cells": 124, "mean_from_the_stack_with_no_layer": 0.357}, "r2SCAN": {"vacuum_step_hafnia_less_silica_eV": -0.411, "slab_gap_eV": 2.019, "highest_filled_state_shares": {"O": 0.95, "Si": 0.0, "Hf": 0.05, "V": 0.0, "Be": 0.0}, "lowest_empty_state_shares": {"O": 0.27, "Si": 0.02, "Hf": 0.0, "V": 0.71, "Be": 0.01}, "threshold_shift_V": -1.383, "largest_force_left_eV_per_angstrom": 0.113, "dopants": {"Be": {"effective_coordination_number": 3.0, "oxygen_bond_angstrom": 1.553, "share_of_its_oxygens_on_Si": 0.5, "share_of_its_oxygens_on_Hf": 0.33}, "V": {"effective_coordination_number": 3.93, "oxygen_bond_angstrom": 1.728, "share_of_its_oxygens_on_Si": 0.24, "share_of_its_oxygens_on_Hf": 0.33}}, "Si_O_Si_bridges": 42, "oxygens_on_one_Si": 12, "O_O_bonds": 0}, "structure_from_the_learned_potentials": {"cell_angstrom": [10.5, 10.5, 30.0], "elements": "O O O O O O O O O O Si O O Si O Si O Si Si Si O O Si O Si Si O O O O O O O O O Si Si Si Si O O O O Si Si Si Si O O O O O O Si O Si Si Si O Si Si O O O Si O O O O O O O O O Hf O O Hf O O O O Hf Hf O Hf Hf O O O O O O O Hf Hf Hf O O O Hf O O O O Hf O O O O O Hf Hf O O O O Hf O O O Hf Hf O O Hf Hf O O O Hf O Hf O O Hf Hf O Hf O Hf O O O O O V O O O O O O O O Be V Be Be O O V O V Be O O O V O Be Be V O O O O", "tags": "111111010110011001101100110001111110100000001100101011010100010101000000212212122222111121121111122112211112221212222211212122112222211111212211111111111111111111111111111111111", "positions_angstrom": [[2.016, 7.265, 11.763], [4.382, 6.75, 12.791], [9.29, 9.851, 10.696], [1.106, 0.524, 10.158], [1.238, 9.717, 12.499], [7.08, 4.261, 16.17], [4.453, 9.65, 6.774], [7.788, 4.164, 13.487], [8.537, 1.467, 6.325], [8.458, 7.35, 10.458], [3.201, 6.181, 11.815], [7.376, 3.233, 5.012], [0.946, 4.693, 7.014], [2.048, 3.389, 12.765], [5.87, 0.182, 10.655], [6.876, 3.673, 8.935], [5.668, 2.308, 6.537], [4.773, 10.389, 11.821], [1.06, 2.229, 10.296], [7.638, 4.477, 6.053], [7.458, 4.817, 9.924], [6.98, 2.128, 9.408], [7.037, 1.801, 5.797], [3.736, 7.984, 8.833], [7.155, 3.406, 14.811], [10.271, 10.244, 9.527], [4.227, 7.091, 6.426], [0.634, 2.072, 6.605], [2.06, 8.692, 6.907], [8.131, 9.841, 16.396], [2.708, 4.794, 12.356], [3.854, 5.919, 10.341], [5.723, 2.928, 14.289], [10.133, 2.772, 10.722], [1.47, 7.722, 14.298], [10.15, 5.696, 7.037], [8.892, 8.543, 11.558], [1.544, 3.213, 7.343], [5.978, 0.838, 9.184], [6.539, 0.26, 5.42], [0.088, 8.867, 8.739], [5.784, 6.479, 8.402], [7.687, 3.846, 7.551], [4.573, 2.698, 7.663], [5.681, 7.559, 12.31], [4.776, 6.99, 9.559], [0.469, 8.68, 7.157], [9.09, 5.178, 5.912], [5.693, 7.693, 10.697], [5.279, 3.87, 8.577], [5.48, 9.156, 12.795], [10.352, 9.984, 6.382], [2.183, 2.378, 11.457], [4.387, 1.998, 14.215], [9.738, 0.863, 8.512], [1.097, 8.167, 12.768], [5.798, 6.813, 6.795], [8.761, 5.808, 10.01], [4.536, 1.378, 8.619], [9.944, 0.983, 6.911], [3.575, 8.362, 7.244], [3.014, 2.815, 13.913], [6.461, 5.6, 5.966], [6.617, 1.396, 17.346], [6.073, 9.755, 6.637], [3.437, 9.976, 11.127], [9.519, 5.755, 8.531], [6.605, 8.215, 6.485], [3.15, 3.108, 7.002], [6.627, 10.364, 8.052], [1.504, 2.949, 8.931], [10.481, 7.232, 6.64], [4.601, 1.365, 23.171], [1.418, 5.861, 16.525], [1.099, 8.086, 24.56], [1.096, 9.34, 22.977], [9.816, 7.961, 21.454], [6.347, 5.502, 23.46], [4.59, 2.493, 19.266], [1.101, 6.615, 23.173], [6.347, 4.127, 24.93], [8.095, 9.342, 22.977], [9.848, 5.504, 23.46], [4.6, 2.835, 24.562], [6.165, 7.919, 20.67], [1.072, 3.771, 20.866], [9.858, 1.087, 19.695], [3.551, 7.444, 16.218], [8.098, 6.618, 23.17], [1.066, 2.238, 19.446], [2.882, 2.783, 21.133], [1.101, 4.089, 22.98], [6.329, 10.405, 21.34], [8.132, 10.326, 19.502], [8.203, 3.213, 17.47], [1.011, 8.929, 20.922], [2.931, 1.314, 19.664], [2.85, 1.687, 24.988], [2.848, 4.128, 24.939], [9.61, 1.386, 17.45], [8.112, 3.792, 20.855], [9.844, 1.688, 24.988], [2.85, 6.939, 24.988], [6.485, 5.204, 21.284], [8.394, 7.174, 19.693], [2.776, 6.498, 19.735], [0.836, 10.068, 19.211], [6.348, 9.379, 24.936], [8.099, 1.37, 23.162], [4.598, 6.617, 23.169], [2.739, 10.495, 21.272], [9.846, 0.252, 23.461], [4.637, 3.864, 20.808], [6.347, 6.936, 24.987], [9.848, 6.938, 24.986], [4.604, 9.341, 22.975], [4.595, 4.09, 22.979], [2.848, 0.253, 23.46], [2.893, 7.942, 21.151], [9.869, 5.234, 21.115], [1.097, 1.365, 23.177], [4.545, 9.133, 20.875], [4.6, 8.086, 24.56], [9.951, 10.46, 21.357], [2.849, 9.379, 24.929], [8.098, 2.836, 24.556], [6.338, 1.116, 19.609], [6.367, 2.65, 21.029], [8.098, 4.094, 22.974], [6.353, 1.685, 24.985], [8.097, 8.087, 24.561], [9.847, 4.13, 24.932], [6.351, 0.25, 23.46], [2.739, 5.262, 21.338], [8.159, 2.303, 19.324], [6.59, 6.275, 19.456], [8.055, 8.892, 20.88], [6.037, 6.885, 17.532], [1.098, 2.838, 24.564], [4.574, 0.058, 19.518], [2.849, 5.5, 23.465], [9.843, 9.38, 24.933], [4.602, 5.426, 19.493], [7.684, 4.63, 18.944], [3.938, 8.049, 18.809], [0.499, 3.64, 13.065], [1.93, 7.492, 15.973], [2.547, 0.672, 17.682], [6.116, 9.431, 18.002], [0.868, 7.19, 19.72], [6.978, 6.747, 12.873], [6.733, 0.273, 14.625], [10.059, 7.762, 12.381], [8.33, 2.332, 15.333], [4.125, 1.33, 15.645], [6.861, 9.764, 13.463], [1.225, 4.337, 17.36], [9.858, 6.747, 20.389], [2.984, 1.664, 16.604], [9.212, 6.141, 14.378], [7.927, 9.154, 12.65], [8.43, 5.73, 13.093], [1.369, 8.744, 16.926], [5.066, 8.234, 17.4], [10.099, 3.78, 11.845], [9.406, 5.214, 11.471], [2.188, 3.116, 16.744], [5.234, 9.172, 15.846], [6.441, 10.431, 16.309], [9.82, 2.668, 21.143], [1.562, 10.018, 17.835], [2.017, 10.317, 11.385], [9.125, 0.745, 15.918], [10.378, 0.252, 15.099], [1.698, 4.744, 19.01], [10.053, 4.026, 17.332], [4.654, 1.054, 12.913]]}, "structure_after_r2SCAN": {"cell_angstrom": [10.5, 10.5, 30.0], "elements": "O O O O O O O O O O Si O O Si O Si O Si Si Si O O Si O Si Si O O O O O O O O O Si Si Si Si O O O O Si Si Si Si O O O O O O Si O Si Si Si O Si Si O O O Si O O O O O O O O O Hf O O Hf O O O O Hf Hf O Hf Hf O O O O O O O Hf Hf Hf O O O Hf O O O O Hf O O O O O Hf Hf O O O O Hf O O O Hf Hf O O Hf Hf O O O Hf O Hf O O Hf Hf O Hf O Hf O O O O O V O O O O O O O O Be V Be Be O O V O V Be O O O V O Be Be V O O O O", "tags": "111111010110011001101100110001111110100000001100101011010100010101000000212212122222111121121111122112211112221212222211212122112222211111212211111111111111111111111111111111111", "positions_angstrom": [[1.84, 6.934, 11.594], [4.219, 6.859, 12.717], [9.237, 9.831, 10.679], [1.073, 0.491, 10.182], [1.324, 9.451, 12.406], [6.98, 3.939, 16.216], [4.453, 9.65, 6.774], [7.57, 4.004, 13.496], [8.537, 1.467, 6.325], [8.383, 7.333, 10.341], [3.188, 6.063, 11.745], [7.376, 3.233, 5.012], [0.946, 4.693, 7.014], [2.076, 3.358, 12.741], [5.884, 0.158, 10.639], [6.876, 3.673, 8.935], [5.668, 2.308, 6.537], [4.754, 10.347, 11.771], [1.05, 2.203, 10.287], [7.638, 4.477, 6.053], [7.416, 4.82, 9.917], [6.983, 2.126, 9.402], [7.037, 1.801, 5.797], [3.736, 7.984, 8.833], [6.992, 3.168, 14.816], [10.24, 10.232, 9.531], [4.227, 7.091, 6.426], [0.634, 2.072, 6.605], [2.06, 8.692, 6.907], [8.212, 9.216, 16.52], [2.971, 4.636, 12.369], [3.887, 5.855, 10.287], [5.526, 2.723, 14.398], [10.131, 2.774, 10.705], [1.321, 7.333, 14.121], [10.15, 5.696, 7.037], [8.817, 8.476, 11.462], [1.544, 3.213, 7.343], [5.978, 0.838, 9.184], [6.539, 0.26, 5.42], [0.088, 8.867, 8.739], [5.784, 6.479, 8.402], [7.687, 3.846, 7.551], [4.573, 2.698, 7.663], [5.593, 7.568, 12.295], [4.771, 6.981, 9.55], [0.469, 8.68, 7.157], [9.09, 5.178, 5.912], [5.66, 7.706, 10.687], [5.279, 3.87, 8.577], [5.407, 9.15, 12.808], [10.352, 9.984, 6.382], [2.17, 2.346, 11.437], [4.21, 1.792, 14.208], [9.738, 0.863, 8.512], [1.028, 7.916, 12.622], [5.798, 6.813, 6.795], [8.724, 5.793, 9.983], [4.536, 1.378, 8.619], [9.944, 0.983, 6.911], [3.575, 8.362, 7.244], [2.864, 2.662, 13.94], [6.461, 5.6, 5.966], [6.479, 0.706, 17.316], [6.073, 9.755, 6.637], [3.451, 9.926, 11.014], [9.519, 5.755, 8.531], [6.605, 8.215, 6.485], [3.15, 3.108, 7.002], [6.627, 10.364, 8.052], [1.504, 2.949, 8.931], [10.481, 7.232, 6.64], [4.449, 0.81, 23.036], [1.38, 5.376, 16.363], [0.947, 7.531, 24.425], [0.944, 8.785, 22.842], [9.665, 7.41, 21.328], [6.196, 4.946, 23.325], [4.453, 1.945, 19.155], [0.949, 6.059, 23.038], [6.195, 3.572, 24.795], [7.943, 8.787, 22.842], [9.696, 4.948, 23.325], [4.449, 2.279, 24.427], [5.989, 7.376, 20.529], [0.924, 3.203, 20.739], [9.702, 0.536, 19.541], [3.465, 6.975, 15.86], [7.946, 6.062, 23.035], [0.92, 1.678, 19.312], [2.73, 2.224, 20.99], [0.95, 3.534, 22.845], [6.17, 9.868, 21.212], [7.973, 9.795, 19.388], [8.138, 2.747, 17.367], [0.856, 8.367, 20.783], [2.795, 0.757, 19.52], [2.698, 1.132, 24.853], [2.696, 3.573, 24.804], [9.375, 0.936, 17.184], [7.982, 3.254, 20.738], [9.692, 1.133, 24.852], [2.699, 6.383, 24.853], [6.333, 4.677, 21.143], [8.235, 6.652, 19.563], [2.635, 5.944, 19.581], [0.678, 9.501, 19.058], [6.196, 8.823, 24.801], [7.947, 0.815, 23.027], [4.447, 6.062, 23.034], [2.605, 9.946, 21.125], [9.694, -0.303, 23.326], [4.477, 3.326, 20.688], [6.195, 6.381, 24.852], [9.697, 6.383, 24.851], [4.453, 8.786, 22.84], [4.444, 3.534, 22.844], [2.696, -0.303, 23.325], [2.783, 7.408, 20.939], [9.72, 4.69, 20.981], [0.946, 0.81, 23.042], [4.417, 8.622, 20.762], [4.448, 7.531, 24.425], [9.811, 9.912, 21.204], [2.697, 8.824, 24.794], [7.947, 2.281, 24.421], [6.19, 0.612, 19.523], [6.222, 2.124, 20.926], [7.947, 3.539, 22.839], [6.201, 1.13, 24.85], [7.946, 7.532, 24.426], [9.695, 3.575, 24.797], [6.199, -0.306, 23.325], [2.589, 4.709, 21.193], [8.017, 1.781, 19.195], [6.44, 5.731, 19.332], [7.909, 8.344, 20.746], [5.817, 6.159, 17.322], [0.947, 2.283, 24.43], [4.452, -0.524, 19.327], [2.698, 4.945, 23.33], [9.692, 8.824, 24.798], [4.452, 4.873, 19.367], [7.594, 4.128, 18.87], [3.724, 7.418, 18.457], [0.557, 3.788, 12.968], [1.822, 7.008, 15.757], [2.378, 0.139, 17.539], [6.051, 8.629, 17.956], [0.713, 6.622, 19.604], [6.797, 6.604, 12.836], [7.036, -0.151, 14.782], [9.967, 7.687, 12.269], [8.154, 2.061, 15.222], [3.875, 0.906, 15.476], [6.855, 9.599, 13.493], [1.108, 3.862, 17.216], [9.703, 6.2, 20.261], [2.772, 1.146, 16.467], [9.008, 6.034, 14.301], [7.767, 8.964, 12.516], [8.204, 5.557, 13.056], [1.277, 8.224, 16.75], [4.902, 7.519, 17.136], [10.128, 3.83, 11.783], [9.302, 5.186, 11.465], [1.998, 2.591, 16.624], [5.346, 8.569, 15.703], [6.555, 9.628, 16.551], [9.676, 2.108, 21.007], [1.415, 9.472, 17.697], [2.026, 10.177, 11.323], [8.779, 0.302, 15.632], [9.983, -0.123, 14.717], [1.567, 4.189, 18.863], [9.937, 3.602, 17.201], [4.584, 1.029, 12.822]]}, "run_times": ["melt and quench of 2 cells with the learned potential PET-MAD, 64 runs (177 atoms): 2,160 to 5,797 s each on 4 vCPUs (AMD EPYC, Intel Xeon).", "r²SCAN relaxation, 128 runs (177 atoms): 133 to 955 s each on 16 vCPUs (AMD EPYC, Intel Xeon).", "HSE06 single point, 4 runs (177 atoms): 702 to 1,275 s each on 16 vCPUs (AMD EPYC, Intel Xeon)."]}